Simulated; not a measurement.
{"formula": "Hf4MoAu3", "space_group": "P4/mmm", "property": "electric field gradients and quadrupole couplings", "method": {"name": "r²SCAN", "program": "dft", "known_error": "These runs use the DFT code's usual PAW data, as the ground state did."}, "notes": ["The gradients are for atoms at rest. Vzz is the tensor's principal value of largest size. A coupling is the size of eQVzz/h, for the isotope's tabulated quadrupole moment Q (Stone, IAEA, INDC(NDS)-0833, 2021). A site's number counts its element's sites in the structure's order.", "Spin–orbit coupling is left out, which can move the gradients at and beside Hf and Au. In our tests it moved some heavy elements' by next to nothing, and Bi's in Bi₂Se₃ by over half.", "The gradients are those of the magnetic state, whose order, uneven filling of the orbitals or slight distortion can give a site a gradient or an asymmetry that the structure's symmetry forbids. Where it makes a site's atoms differ, the largest is given. An NQR line leaves out the hyperfine field of that order, which would split it."], "caution": "Some of these results are doubtful; see the notes after them.", "structure": {"cell": {"a": 3.332, "c": 13.772}, "sites": [["Hf", "2g", 0, 0, 0.1143], ["Hf", "2g", 0, 0, 0.3715], ["Mo", "1c", 0.5, 0.5, 0], ["Au", "1d", 0.5, 0.5, 0.5], ["Au", "2h", 0.5, 0.5, 0.2428]], "relaxed_in": "r²SCAN", "starting_structure": "a calculated one from the Alexandria database"}, "values": {"sites": {"Hf1": {"Vzz_1e21_V_per_m2": 1.85, "asymmetry": 0.0, "isotope": "177Hf", "quadrupole_coupling_size_MHz": 151, "highest_NQR_line_MHz": 32.3}, "Hf2": {"Vzz_1e21_V_per_m2": 5.33, "asymmetry": 0.0, "isotope": "177Hf", "quadrupole_coupling_size_MHz": 434, "highest_NQR_line_MHz": 93.0}, "Mo": {"Vzz_1e21_V_per_m2": 13.0, "asymmetry": 0.0, "isotope": "95Mo", "quadrupole_coupling_size_MHz": 6.89, "highest_NQR_line_MHz": 2.07}, "Au1": {"Vzz_1e21_V_per_m2": -2.29, "asymmetry": 0.0, "Vzz_axis": "along c", "isotope": "197Au", "quadrupole_coupling_size_MHz": 30.3, "highest_NQR_line_MHz": 15.1}, "Au2": {"Vzz_1e21_V_per_m2": -11.5, "asymmetry": 0.0, "Vzz_axis": "along c", "isotope": "197Au", "quadrupole_coupling_size_MHz": 152, "highest_NQR_line_MHz": 76.0}}}, "ground_state": {"method": "r²SCAN", "program": "dft", "energy_above_hull_meV_per_atom": 81, "magnetic_order": "antiferromagnetic"}, "notes_on_the_results": {"notes": ["At Au1, a coarser mesh of k-points changes the gradient by 18%.", "By Löwdin's projections in the DFT code, Au1's d orbitals hold 9.51 electrons, and dxy + dx²−y² − (dxz + dyz)/2 − dz² is +0.02, with z along the axis of Vzz; Au2's d orbitals hold 9.51 electrons, and dxy + dx²−y² − (dxz + dyz)/2 − dz² is +0.02, with z along the axis of Vzz. These counts move charge from anions to cations, so they compare only between sites with like neighbours, and to about 0.03 electron. A positive imbalance makes Vzz more positive, but uneven p orbitals, which aren't counted, often outweigh it.", "The gradient at Au1 and Au2 is less sure than the known error says. Those of linear gold(I) were 11 to 38% too small, and those of square-planar gold(III) up to 1.9 mm/s off, most of all where the measured one is near zero.", "At Hf1, Hf2 and Mo, a coarser mesh of k-points may change the gradient by up to a quarter, or by 0.04 × 10²¹ V/m² where it is small.", "The remaining notes are on the crystal's structure and ground state.", "DFT often gives a metal weak moments that the real one lacks, so this one's may not be real."]}, "run_times": {"this_property": ["r²SCAN single point with electric field gradients (16 atoms, 784 k-points, spin-polarised): 3.8 min on 16 vCPUs (Intel Xeon).", "r²SCAN single point with electric field gradients on a coarser k-mesh as a check (16 atoms, 288 k-points, spin-polarised): 6.7 min on 16 vCPUs (Intel Xeon).", "r²SCAN single point (16 atoms, 288 k-points, spin-polarised): 93 s on 16 vCPUs (Intel Xeon).", "Together these used 3.2 vCPU-hours."]}}